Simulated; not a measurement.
{"material": "amorphous Ca₀.₇Si₀.₃O₁.₃ on Ga₂AsP", "family": "amorphous insulators on silicon, germanium and other cubic channels", "design": {"channel": "Ga2AsP", "host": "Ca", "guest": "Si", "share": 0.3, "nitrogen": 0}, "what": "band alignment of amorphous Ca₀.₇Si₀.₃O₁.₃ and Ga₂AsP(001), as the mean of 10 stacks", "method": "A stack is periodic, with two abrupt interfaces on Ga₂AsP(001), and has no native oxide, interlayer or hydrogen. No fixed charge is added. Both of the channel's faces end in Ga. The insulator has just enough extra anions to take the electrons of the faces' cut bonds. The channel is an unstrained, ordered cell of eight atoms, and not a random alloy. The insulator was melted and quenched between the faces by the learned potential PET-MAD, with every mass set to 25 u, under restraints that keep the channel whole, its back bonds free of anions, the anions apart and the film unpolarised. Then r²SCAN relaxed it for up to about eight steps at one k-point, with the channel's inner planes held, and lined up the two sides by the potentials at their atoms. The insulator's edges are medians over 6 cells of the glass alone, which PET-MAD quenched and r²SCAN relaxed. They are from PBE0 with 1/ε∞ of exact exchange, in one snapshot of PET-MAD's zero-point and 300 K vibrations. The channel's edges are HSE06's at r²SCAN's lattice, with the valence edge raised as spin–orbit coupling raises r²SCAN's. The code is our DFT code, but for the channel's lattice and spin–orbit shift and the glass's ε∞, which are VASP's. VASP is version 6.6.1, in our patched build r9 for the channel, and our patched build r10 for the permittivity. Stacks and cells of the glass are tested by their structures, with limits of our own, and those that fail are left out of the means. A stack fails if no chain of bonds leads through its insulator, if it holds a molecule of N₂, or if it partly crystallised. A cell of the glass fails for either of the last two reasons, and also counts as partly crystallised if neighbouring cations' bond-order vectors q₆ overlap by over 0.5 on average. One with a bond between two anions is also run in r²SCAN on 2×2×2 k-points, and fails unless it has a gap of at least 0.5 eV there. Any that fail several tests are counted under only one. The method's own check against measurements was made without these tests. PET-MAD gives forces in two ways, as the gradient of its energy and by a quicker direct prediction, which needn't agree with it. The glass alone was quenched with the gradient. The stacks, and the glasses in the method's own check against measurements, were quenched with the direct forces. On average, the middles of the stacks' films are 84% as dense as the glass. The optical permittivity is from r²SCAN in VASP.", "check_against_measurements": {"summary": "This method failed its check, against internal photoemission from one group on 12 channels and photoemission from seven groups on silicon. Between channels, a change in the insulator's conduction edge over the channel's valence edge was 0.68 eV off (root mean square), where 0.5 was allowed and predicting no change gives 0.70. A change of insulator was 0.69 eV off for electrons, against 0.64, and 0.87 for holes, against 0.92. Without silica, both were about twice as far off as predicting no change. Against internal photoemission, the conduction edges of insulators other than silica lay 0.5 eV too low on silicon, on average, and 0.5 eV too high on germanium. Barriers for holes were 0.7 eV too high on average, and Al₂O₃'s and HfO₂'s on silicon 0.9 to 2.3 eV too high. Nine of the alloy channels weren't compared, SiGe among them. The channel's gap, which the barrier for electrons subtracts, is unchecked, as are the density, the permittivity and the bonds.", "properties": {}}, "caveats": ["The potential feels no long-range field, and it sets where the ions near the interface end up, and so the interface's dipole. Melting eight pairs again in r²SCAN moved their mean barriers by up to 0.7 eV, and the standard errors leave that out.", "A stack has a gap if r²SCAN gives it over 0.3 eV at its one k-point. The others are averaged in, and the mean is unsound if they are the majority.", "By our own rule, a cell is partly crystallised if its cations' strongest Bragg peak is over half a perfect crystal's. Glassy ones have 0.15 to 0.4 of it, and some lie between.", "The hybrid's gaps of these glasses can miss those of real films by about 2 eV either way. Silica's is 9.9 eV against a measured 8.9 (Afanas'ev and Stesmans, 2000)."], "percent_of_stacks_with_a_gap": 100.0, "channel_gap_ev": 1.815, "values": {"electron_barrier_ev": 1.816, "hole_barrier_ev": 2.815, "insulator_gap_ev": 6.446, "density_g_cm3": 2.873, "optical_permittivity": 2.85}, "standard_errors_of_sampling": {"electron_barrier_ev": 0.103, "hole_barrier_ev": 0.114, "insulator_gap_ev": 0.13, "density_g_cm3": 0.023, "optical_permittivity": 0.016}, "standard_deviation_between_stacks_ev": 0.258, "with_the_glass_edges_from": {"r2scan": {"electron_barrier_ev": 1.088, "hole_barrier_ev": 1.111}, "hse06": {"electron_barrier_ev": 1.357, "hole_barrier_ev": 1.824}, "dielectric_dependent_pbe0_at_rest": {"electron_barrier_ev": 1.989, "hole_barrier_ev": 2.848}}, "tests_of_the_structures": {"stacks": {"calculated": 10, "passed": 10}, "cells_of_the_glass": {"calculated": 6, "passed": 6}}, "definitions": "The barrier for holes is the channel's valence edge less the insulator's, and that for electrons is the insulator's conduction edge less the channel's. By our own rule, the glass's valence edge passes over one filled level for every 20 anions, which in oxides usually puts it 0.2 to 0.7 eV under the highest, and with nitrogen can put it further. Its conduction edge passes over up to as many empty levels that are spread over fewer than ten atoms.", "run_times": ["r²SCAN and HSE06 on the channel's crystal in our DFT code (8 atoms): 49 s on 16 vCPUs (AMD EPYC).", "melt and quench of the insulator on the channel with PET-MAD, 10 runs (238 atoms): 510 to 1,295 s each on 16 vCPUs (AMD EPYC, Intel Xeon).", "r²SCAN relaxation of the stack in our DFT code, 10 runs (238 atoms): 265 to 829 s each on 16 vCPUs (AMD EPYC, Intel Xeon).", "melt, quench and vibrations of the glass with PET-MAD, on its energy's gradient, 6 runs (115 atoms): 4,352 to 6,070 s each on 4 vCPUs (AMD EPYC).", "r²SCAN relaxation of the glass in our DFT code, 6 runs (115 atoms): 104 to 885 s each on 16 vCPUs (AMD EPYC, Intel Xeon).", "levels of the glass in our DFT code, once with HSE06 and twice with dielectric-dependent PBE0, 6 runs (115 atoms): 193 to 770 s each on 16 vCPUs (AMD EPYC, Intel Xeon)."]}